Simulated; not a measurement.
{"material": "amorphous SiO₂/largely crystalline HfO₂ with an oxide layer of 75% Ce and 25% Sr", "family": "dipole layers between amorphous silica and largely crystalline hafnia", "design": {"dopant": "Sr", "codopant": "Ce", "share": 75}, "added_cations_1e14_per_cm2": {"Ce": 5.44, "Sr": 1.81}, "method": "Learned potentials made this structure. NEP89 quenched the two films, and PET-MAD relaxed them, and then, with every mass set to 25 u, melted the middle of the stack at 5000 K, held it at 3200 K for 4.5 ps, cooled it to 1400 K in 9 ps and then to 100 K, and relaxed it. r²SCAN at 500 eV (PAW, Γ point, dipole correction) then relaxed it for up to 12 steps, towards 0.12 eV/Å. Atoms tagged 0 stayed where the potentials put them, and those tagged 2 moved as one body. The undoped stacks' and crystalline oxides' values were calculated beforehand in the DFT code, with the same PAW files. A threshold shift is the vacuum step of a blank, which is the same stack with a layer of HfO₂, less this stack's.", "check_against_measurements": "This method missed its check: for six elements, differences between mean shifts were 0.32 V off, where 0.25 was allowed and predicting no change gives 0.44. That supports a large change's direction, and not its size. The other quantities are unchecked. No measured shift was compared for Ce. Measured with Sr alone, in other stacks: the most negative of five caps of unknown dose (Kirsch et al., Applied Physics Letters, 2008), whose shifts were 0.25 to 0.6 V in size (Sivasubramani et al., VLSI Symposium 2007).", "limits": "There is no silicon channel, gate metal or fixed charge, and the layer was put at the interface by hand. The potentials have no explicit long-range electrostatics. PET-MAD's energies favour large dipoles more than r²SCAN's do, so it probably exaggerates differences between layers. The slab's free faces can set its gap. The melt's height is fixed by an assumed volume for each oxide, which the added thickness mostly repeats.", "note": "This is one small glass. Its step scatters from glass to glass by 0.6 to 1.2 V, depending on the layer, so only the mean of many is a prediction. A state's shares are as the DFT code divides it among the atoms, and another division would give other shares.", "zero_of_the_shifts": "The blank only adds HfO₂ to HfO₂, which should shift nothing, yet its vacuum step lies 0.26 ± 0.05 V from that of the stack with no layer, for an unknown cause. So the zero of these shifts is unsure by about that much, and those from the blank were mostly more negative than the measured ones.", "threshold_shift_of_all_cells_V": {"mean": -0.599, "standard_error": 0.063, "cells": 122, "mean_from_the_stack_with_no_layer": -0.347}, "r2SCAN": {"vacuum_step_hafnia_less_silica_eV": 0.119, "slab_gap_eV": 0.945, "highest_filled_state_shares": {"O": 0.94, "Si": 0.0, "Hf": 0.06, "Ce": 0.0, "Sr": 0.0}, "lowest_empty_state_shares": {"O": 0.04, "Si": 0.0, "Hf": 0.0, "Ce": 0.96, "Sr": 0.0}, "threshold_shift_V": -1.209, "largest_force_left_eV_per_angstrom": 0.527, "dopants": {"Ce": {"effective_coordination_number": 5.31, "oxygen_bond_angstrom": 2.236, "share_of_its_oxygens_on_Si": 0.19, "share_of_its_oxygens_on_Hf": 0.78}, "Sr": {"effective_coordination_number": 4.4, "oxygen_bond_angstrom": 2.493, "share_of_its_oxygens_on_Si": 0.64, "share_of_its_oxygens_on_Hf": 0.45}}, "Si_O_Si_bridges": 46, "oxygens_on_one_Si": 5, "O_O_bonds": 0}, "structure_from_the_learned_potentials": {"cell_angstrom": [10.5, 10.5, 30.0], "elements": "O O O Si O O Si Si O O O O O O Si O O Si Si O O O Si O O Si Si Si Si O O O Si Si O O O O O O O O O Si O Si O O O O O O Si Si Si O Si O Si O Si O O Si O Si Si O O O O O O O Hf Hf O O O Hf O O O Hf O Hf Hf O O O O Hf O Hf O O Hf O Hf O Hf O O Hf O Hf O O O O O O Hf O O O O Hf Hf Hf O O O O O Hf O Hf O O O Hf Hf Hf O O Hf O Hf O O O O O Ce O Ce Ce O Ce O Sr O O Ce O Ce O O O O O Sr O O O", "tags": "0101010001001100011110011111000000101000011100110011001110000000111100112121111221111222211111112111122221221222211122112221111212112112212211211111111111111111111111", "positions_angstrom": [[1.491, 1.993, 9.043], [2.576, 3.957, 10.678], [9.067, 2.102, 5.537], [5.173, 7.977, 12.264], [9.126, 8.83, 7.695], [1.807, 3.348, 13.293], [10.117, 4.784, 8.419], [3.852, 3.66, 6.706], [1.049, 8.034, 7.761], [5.197, 7.629, 10.679], [8.272, 7.332, 5.694], [5.706, 0.946, 8.264], [7.478, 2.14, 9.999], [0.329, 10.136, 9.194], [5.2, 6.271, 7.321], [8.322, 10.027, 5.499], [3.523, 3.583, 8.266], [0.736, 0.923, 10.026], [2.58, 4.35, 12.27], [8.769, 3.516, 11.97], [8.732, 8.846, 11.97], [2.605, 4.09, 5.794], [10.39, 8.672, 8.697], [1.789, 0.528, 11.217], [9.449, 6.211, 12.034], [8.508, 2.051, 11.277], [7.491, 9.862, 11.667], [8.881, 4.966, 11.088], [1.323, 4.971, 6.168], [8.034, 4.657, 5.891], [4.728, 7.453, 6.315], [4.507, 6.543, 8.768], [7.152, 0.854, 9.015], [3.943, 8.838, 6.611], [2.597, 7.455, 10.332], [4.949, 4.838, 6.616], [10.097, 4.685, 10.014], [9.481, 3.463, 7.715], [6.614, 1.457, 5.818], [8.233, 0.871, 7.796], [0.058, 4.29, 5.429], [7.263, 10.073, 10.049], [4.615, 9.472, 15.765], [3.951, 8.112, 9.603], [1.112, 4.947, 7.796], [1.286, 8.006, 6.149], [9.951, 1.527, 10.774], [3.853, 1.792, 10.219], [4.82, 10.1, 6.184], [6.773, 6.34, 7.582], [7.497, 5.259, 10.455], [10.043, 7.758, 9.978], [9.26, 3.594, 6.098], [5.319, 1.043, 6.674], [2.822, 2.829, 9.511], [8.388, 9.209, 17.824], [3.476, 0.471, 11.13], [9.29, 6.03, 7.779], [9.034, 8.709, 6.07], [0.013, 8.662, 5.421], [8.076, 6.075, 6.698], [2.578, 8.879, 5.76], [1.52, 6.485, 5.671], [8.101, 0.973, 6.173], [6.138, 9.335, 12.458], [2.269, 7.401, 11.911], [9.856, 7.729, 11.582], [4.068, 4.334, 12.909], [3.565, 8.89, 8.19], [4.25, 2.17, 6.278], [3.896, 0.61, 12.66], [7.854, 0.874, 12.235], [6.962, 5.494, 23.873], [1.778, 5.973, 18.588], [4.25, 5.731, 23.973], [1.302, 8.026, 19.144], [5.836, 6.721, 12.99], [2.174, 7.056, 20.84], [0.367, 0.529, 17.067], [4.366, 1.828, 24.012], [8.274, 0.379, 24.015], [0.334, 9.676, 19.911], [7.226, 4.282, 20.619], [5.198, 8.774, 20.193], [3.914, 4.251, 18.536], [7.031, 7.421, 23.186], [1.468, 3.687, 22.404], [5.328, 7.444, 24.406], [0.048, 3.611, 23.992], [6.732, 10.335, 20.333], [1.754, 8.656, 17.31], [0.694, 4.504, 17.696], [9.46, 3.133, 16.738], [0.707, 0.973, 18.98], [8.193, 1.561, 21.662], [9.163, 0.97, 19.102], [9.624, 9.201, 23.808], [2.789, 3.913, 20.849], [3.298, 5.623, 19.969], [6.55, 6.26, 15.962], [3.322, 2.4, 19.458], [8.09, 8.179, 24.579], [8.377, 6.304, 22.042], [9.24, 5.231, 23.566], [5.757, 2.078, 22.579], [3.324, 3.327, 14.912], [2.78, 2.238, 22.931], [4.96, 5.518, 22.158], [7.143, 7.836, 20.168], [2.396, 5.144, 23.41], [3.044, 0.12, 24.172], [8.549, 9.135, 22.098], [6.452, 4.0, 22.424], [3.55, 8.07, 12.713], [3.568, 9.562, 21.826], [2.236, 1.044, 20.493], [10.323, 6.891, 24.052], [4.239, 9.058, 23.642], [8.286, 4.965, 16.896], [3.433, 9.697, 17.487], [4.697, 3.778, 24.487], [5.558, 0.139, 24.132], [8.085, 3.418, 23.471], [8.047, 4.381, 14.825], [9.766, 7.473, 19.663], [8.297, 6.084, 19.978], [7.302, 6.296, 18.181], [9.451, 1.923, 23.349], [7.059, 1.244, 17.46], [0.272, 0.473, 23.96], [4.852, 6.655, 19.272], [5.403, 5.326, 17.645], [6.894, 0.238, 22.507], [8.668, 9.302, 19.909], [2.927, 1.009, 18.011], [2.943, 7.471, 23.868], [1.753, 0.342, 22.439], [7.256, 10.065, 15.25], [1.36, 6.948, 22.661], [5.864, 8.892, 22.239], [0.372, 1.965, 21.887], [0.182, 5.263, 21.974], [0.902, 8.917, 22.775], [5.188, 2.077, 19.852], [5.312, 0.607, 14.521], [6.68, 3.866, 17.621], [8.884, 0.874, 16.608], [6.08, 4.943, 14.3], [9.413, 4.869, 18.687], [6.734, 8.597, 16.717], [1.686, 3.789, 15.995], [1.517, 0.427, 13.83], [10.133, 5.507, 16.156], [10.042, 1.703, 14.458], [10.214, 3.695, 14.662], [1.996, 5.865, 12.36], [7.211, 2.084, 19.478], [5.38, 9.286, 18.228], [3.95, 9.645, 10.416], [0.822, 8.149, 12.253], [3.231, 8.857, 19.336], [4.413, 4.81, 15.846], [5.273, 5.11, 10.545], [3.256, 1.392, 15.171], [1.21, 2.941, 18.815], [5.419, 2.722, 14.528]]}, "structure_after_r2SCAN": {"cell_angstrom": [10.5, 10.5, 30.0], "elements": "O O O Si O O Si Si O O O O O O Si O O Si Si O O O Si O O Si Si Si Si O O O Si Si O O O O O O O O O Si O Si O O O O O O Si Si Si O Si O Si O Si O O Si O Si Si O O O O O O O Hf Hf O O O Hf O O O Hf O Hf Hf O O O O Hf O Hf O O Hf O Hf O Hf O O Hf O Hf O O O O O O Hf O O O O Hf Hf Hf O O O O O Hf O Hf O O O Hf Hf Hf O O Hf O Hf O O O O O Ce O Ce Ce O Ce O Sr O O Ce O Ce O O O O O Sr O O O", "tags": "0101010001001100011110011111000000101000011100110011001110000000111100112121111221111222211111112111122221221222211122112221111212112112212211211111111111111111111111", "positions_angstrom": [[1.491, 1.993, 9.043], [2.608, 3.996, 10.638], [9.067, 2.102, 5.537], [5.23, 8.036, 12.162], [9.126, 8.83, 7.695], [2.171, 3.307, 13.278], [10.117, 4.784, 8.419], [3.852, 3.66, 6.706], [1.049, 8.034, 7.761], [5.257, 7.778, 10.565], [8.272, 7.332, 5.694], [5.706, 0.946, 8.264], [7.413, 2.151, 9.995], [0.334, 10.124, 9.231], [5.2, 6.271, 7.321], [8.322, 10.027, 5.499], [3.523, 3.583, 8.266], [0.723, 0.941, 10.044], [2.759, 4.378, 12.217], [8.689, 3.566, 11.914], [8.783, 8.839, 11.956], [2.605, 4.09, 5.794], [10.39, 8.672, 8.697], [1.719, 0.613, 11.284], [9.498, 6.198, 12.041], [8.486, 2.091, 11.241], [7.568, 9.863, 11.623], [8.907, 4.999, 11.05], [1.323, 4.971, 6.168], [8.034, 4.657, 5.891], [4.728, 7.453, 6.315], [4.507, 6.543, 8.768], [7.152, 0.854, 9.015], [3.943, 8.838, 6.611], [2.639, 7.35, 10.351], [4.949, 4.838, 6.616], [10.134, 4.675, 10.012], [9.481, 3.463, 7.715], [6.614, 1.457, 5.818], [8.233, 0.871, 7.796], [0.058, 4.29, 5.429], [7.329, 10.063, 10.014], [5.038, 9.754, 15.611], [3.912, 8.138, 9.609], [1.112, 4.947, 7.796], [1.286, 8.006, 6.149], [9.898, 1.588, 10.675], [3.83, 1.781, 10.251], [4.82, 10.1, 6.184], [6.773, 6.34, 7.582], [7.57, 5.374, 10.364], [10.054, 7.735, 9.965], [9.26, 3.594, 6.098], [5.319, 1.043, 6.674], [2.829, 2.822, 9.515], [8.777, 10.045, 17.571], [3.382, 0.492, 11.197], [9.29, 6.03, 7.779], [9.034, 8.709, 6.07], [0.013, 8.662, 5.421], [8.076, 6.075, 6.698], [2.578, 8.879, 5.76], [1.52, 6.485, 5.671], [8.101, 0.973, 6.173], [6.188, 9.397, 12.405], [2.312, 7.356, 11.936], [9.915, 7.718, 11.574], [4.287, 4.529, 12.703], [3.565, 8.89, 8.19], [4.25, 2.17, 6.278], [3.922, 0.624, 12.691], [7.88, 0.883, 12.207], [7.446, 6.521, 23.562], [2.146, 6.924, 18.155], [4.734, 6.758, 23.662], [1.707, 8.964, 18.752], [6.024, 6.792, 12.744], [2.57, 7.993, 20.454], [0.744, 1.336, 16.719], [4.85, 2.856, 23.702], [8.758, 1.407, 23.704], [0.777, 10.592, 19.553], [7.674, 5.286, 20.291], [5.583, 9.945, 19.955], [4.174, 5.082, 18.123], [7.515, 8.449, 22.876], [1.952, 4.714, 22.093], [5.812, 8.471, 24.095], [0.531, 4.639, 23.682], [7.173, 11.354, 20.064], [2.192, 9.624, 16.88], [1.115, 5.33, 17.383], [9.882, 3.881, 16.562], [1.132, 1.891, 18.612], [8.663, 2.592, 21.336], [9.558, 1.795, 18.804], [10.108, 10.229, 23.498], [3.241, 4.959, 20.509], [3.679, 6.608, 19.492], [6.862, 6.715, 15.583], [3.72, 3.339, 19.234], [8.574, 9.207, 24.269], [8.861, 7.331, 21.731], [9.724, 6.258, 23.256], [6.241, 3.105, 22.269], [3.696, 3.534, 14.821], [3.264, 3.265, 22.62], [5.444, 6.545, 21.848], [7.476, 8.803, 19.752], [2.88, 6.171, 23.099], [3.528, 1.148, 23.862], [9.033, 10.162, 21.787], [6.936, 5.027, 22.114], [3.641, 7.995, 12.689], [4.091, 10.596, 21.468], [2.616, 1.971, 20.203], [10.807, 7.918, 23.742], [4.723, 10.085, 23.332], [8.722, 5.727, 16.57], [3.872, 10.676, 17.159], [5.181, 4.806, 24.177], [6.042, 1.166, 23.822], [8.569, 4.445, 23.16], [8.442, 4.824, 14.624], [10.179, 8.422, 19.353], [8.71, 7.059, 19.652], [7.784, 7.182, 17.752], [9.935, 2.95, 23.039], [7.401, 2.165, 17.209], [0.756, 1.501, 23.649], [5.22, 7.477, 18.546], [5.759, 5.975, 17.233], [7.378, 1.265, 22.196], [9.13, 10.28, 19.62], [3.262, 1.976, 17.784], [3.427, 8.499, 23.558], [2.237, 1.369, 22.128], [7.539, 10.58, 15.128], [1.843, 7.976, 22.35], [6.348, 9.92, 21.929], [0.846, 3.001, 21.597], [0.655, 6.287, 21.674], [1.385, 9.945, 22.465], [5.585, 3.031, 19.6], [5.67, 0.785, 14.222], [7.171, 4.676, 17.488], [9.118, 1.589, 16.371], [6.456, 5.125, 14.069], [9.852, 5.814, 18.345], [7.042, 9.176, 16.776], [2.088, 4.321, 15.759], [1.622, 0.637, 14.492], [10.557, 6.179, 15.736], [10.218, 2.228, 14.317], [10.63, 4.205, 14.461], [2.006, 5.822, 12.424], [7.654, 3.042, 19.226], [5.78, 10.434, 17.997], [3.762, 9.644, 10.454], [0.872, 8.109, 12.239], [3.616, 9.791, 18.984], [4.83, 5.075, 15.548], [5.354, 5.176, 10.498], [3.735, 1.585, 15.299], [1.547, 3.869, 18.623], [5.739, 2.944, 14.201]]}, "run_times": ["melt and quench of 2 cells with the learned potential PET-MAD, 64 runs (166 atoms): 2,033 to 5,588 s each on 4 vCPUs (AMD EPYC, Intel Xeon).", "r²SCAN relaxation, 128 runs (166 atoms): 487 to 14,001 s each on 16 vCPUs (AMD EPYC, Intel Xeon).", "HSE06 single point, 4 runs (166 atoms): 531 to 1,068 s each on 16 vCPUs (AMD EPYC, Intel Xeon)."]}